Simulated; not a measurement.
{"formula": "Na2FeRuO6", "space_group": "P2_1/c", "property": "band gap", "method": {"name": "HSE06, without phonons or spin–orbit coupling", "program": "dft", "known_error": "In our tests HSE06 and r²SCAN disagreed on which magnets are half-metals, as on Co₂MnSi and Co₂FeSi, and we have no test of one spin's gap against measurement."}, "notes": ["HSE06 exaggerates a metal's splitting of the spins, and can make a half-metal of one that really has no such gap, or no moments.", "The calculation keeps the crystal's symmetry, so it could miss a gap that needs orbitals or charges to order, or atoms to pair.", "Spin–orbit coupling, which is left out, can open a gap in a partly filled 4d or 5d shell.", "An atomic sphere holds only a third to three quarters of a 4d or 5d ion's spin.", "The remaining notes are on the crystal's structure and ground state.", "r²SCAN+U can choose the wrong magnetic order, or give one to a crystal that really has none."], "caution": "The crystal's structure or ground state is in some doubt; see the notes after the results.", "structure": {"cell": {"a": 5.292, "b": 5.365, "c": 9.212, "beta": 125}, "sites": [["Na", "4e", 0.2574, 0.0388, 0.7496], ["Fe", "2a", 0, 0, 0], ["Ru", "2d", 0.5, 0, 0.5], ["O", "4e", 0.183, 0.0148, 0.2577], ["O", "4e", 0.2517, 0.7001, 0.0379], ["O", "4e", 0.3415, 0.2145, 0.0385]], "relaxed_in": "r²SCAN+U (U = 2.5 eV on Fe)", "starting_structure": "a calculated one from the Open Quantum Materials Database"}, "values": {"band_gap_eV": 0.0, "gap_of_one_spin_eV": 1.2, "sizes_of_the_largest_moments_within_atomic_spheres_μB": {"Fe": 3.97, "Ru": 0.54, "O": 0.12}}, "ground_state": {"method": "r²SCAN+U", "program": "dft", "energy_above_hull_meV_per_atom": 101, "band_gap_eV": 0.0, "magnetic_order": "ferrimagnetic"}, "notes_on_the_results": {"notes": ["It is a half-metal in HSE06: the majority spin has a gap of 1.20 eV, with the Fermi level about 0.2 eV above the gap's lower edge.", "In r²SCAN+U it is a half-metal too.", "The remaining notes are on the crystal's structure and ground state.", "The crystal comes out as a metal with its U, which suits insulators: a U favours moments, and an order of charges or orbitals that would open a gap can be missed.", "The ground state leaves out spin–orbit coupling, which is strong on Ru, and can change or remove the moments, and with them the order and any gap."]}, "run_times": {"this_property": ["HSE06 single point with band energies, 2 runs (20 atoms, 80 k-points, bands at 9 k-points, spin-polarised): 3.9 to 6.4 min each on 16 vCPUs (Intel Xeon).", "PBEsol+U single point, 4 runs (20 atoms, 12 k-points, spin-polarised): 12 to 18 s each on 4 vCPUs (Intel Xeon), summing to 62 s.", "PBEsol+U search for the lowest filling of the orbitals (20 atoms, 12 k-points, spin-polarised, light settings): 94 s on 4 vCPUs (Intel Xeon).", "Together these used 2.9 vCPU-hours."]}}